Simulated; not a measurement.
{"formula": "ErFeO3", "space_group": "Pnma", "property": "effective masses", "method": {"name": "r²SCAN+U without spin–orbit coupling or phonons, as the bare bands' conductivity masses, averaged over each edge's carriers at 300 K", "program": "Our DFT code and BoltzTraP2 26.3.1"}, "notes": ["A carrier's mass is the harmonic mean over directions.", "The distance to the next band is the least at one k-point, among the states within 0.1 eV of the edge.", "Real 4f levels, which are left out, can lie within the gap, and then take the place of a band edge.", "The moments are held in their order, which a real crystal may have lost at 300 K. Another order, even of nearly the same energy, can halve or double a heavy mass.", "These masses can depend strongly on the U, and with the same U two codes differed by a quarter in one of our tests. Real carriers in such a crystal may hop as small polarons, which are left out.", "Coordinates of k are in the reciprocal axes of the conventional cell.", "The remaining notes are on the crystal's structure and ground state.", "Er is calculated as trivalent, with its 4f electrons held in the core, so their moment and levels are left out. Its PAW file is pslibrary's, regenerated with an added f projector that was set by agreement with VASP.", "In our tests on oxides, the gap in r²SCAN with a U missed measured ones by 0.5 eV on average, and was about as often too wide as too narrow.", "r²SCAN+U can choose the wrong magnetic order, or give one to a crystal that really has none."], "caution": "Some of these results are doubtful; see the notes after them.", "structure": {"cell": {"a": 5.575, "b": 7.587, "c": 5.23}, "sites": [["Er", "4c", 0.0716, 0.25, 0.4789], ["Fe", "4a", 0, 0, 0], ["O", "4c", 0.4555, 0.25, 0.6194], ["O", "8d", 0.1941, 0.561, 0.6907]], "relaxed_in": "r²SCAN+U (U = 2.5 eV on Fe)", "starting_structure": "a measured one from the Crystallography Open Database"}, "values": {"electron_mass_mₑ": 3.8, "electron_masses_by_direction_mₑ": {"along a": 2.2, "along c": 5.2, "along b": 7.0}, "electron_density_of_states_mass_mₑ": 3.4, "effective_density_of_conduction_states_at_300_K_per_cm3": 1.6e+20, "conduction_bottom_at": "zone-boundary point k = (0, 0.5, 0.5)", "distance_to_the_next_conduction_band_of_its_spin_eV": 0.0, "hole_mass_mₑ": 3.2, "hole_masses_by_direction_mₑ": {"along a": 2.5, "along c": 2.9, "along b": 5.2}, "hole_density_of_states_mass_mₑ": 4.5, "effective_density_of_valence_states_at_300_K_per_cm3": 2.4e+20, "valence_top_at": "zone-boundary point k = (0, 0.5, 0.5)", "distance_to_the_next_valence_band_of_its_spin_eV": 0.0}, "ground_state": {"method": "r²SCAN+U", "program": "our DFT code", "energy_above_hull_meV_per_atom": 0, "magnetic_order_without_4f_moments": "antiferromagnetic"}, "notes_on_the_results": {"on_the_method": {"known_error": "We have no test on magnets or on bands as narrow as its electrons' and holes', whose masses depend strongly on the functional and the U, and whose real carriers often hop as small polarons."}}, "run_times": {"this_property": ["Our DFT code, r²SCAN+U single point with band energies, 6 runs (20 atoms, 200 k-points, spin-polarised): from 23 s (bands at 45 k-points) to 46 s (bands at 320 k-points) on 16 vCPUs (AMD EPYC), summing to 3.5 min.", "BoltzTraP2, band interpolation and Boltzmann transport (20 atoms, 20 bands, 633 irreducible k-points): 46 s on 4 vCPUs (AMD EPYC).", "Together these used 59 vCPU-minutes."]}}